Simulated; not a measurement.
{"formula": "Na2CaPbBr6", "space_group": "R3", "property": "electric field gradients and quadrupole couplings", "method": {"name": "r²SCAN+rVV10", "program": "dft", "known_error": "In our tests on 74 crystals, 83 quadrupole couplings of various elements lay typically 10% from the measured ones, and within 25% four times in five, though small ones can be far off."}, "notes": ["The gradients are for atoms at rest. Vzz is the tensor's principal value of largest size. A coupling is the size of eQVzz/h, for the isotope's tabulated quadrupole moment Q (Stone, IAEA, INDC(NDS)-0833, 2021). A site's number counts its element's sites in the structure's order.", "Spin–orbit coupling is left out, which can move the gradients at and beside Pb. In our tests it moved some heavy elements' by next to nothing, and Bi's in Bi₂Se₃ by over half.", "We haven't compared a gradient at Pb with measurement, so the known error doesn't cover it.", "The remaining notes are on the crystal's structure and ground state.", "Without spin–orbit coupling, the gap in r²SCAN+rVV10 of a halide of Tl or Pb is typically about 10% too narrow.", "With spin–orbit coupling a gap in r²SCAN+rVV10 is usually too narrow, so it needn't be nearer the real one than the gap without."], "structure": {"cell": {"a": 7.377, "c": 19.993}, "sites": [["Na", "3a", 0, 0, 0], ["Na", "3a", 0, 0, 0.496], ["Ca", "3a", 0, 0, 0.691], ["Pb", "3a", 0, 0, 0.1941], ["Br", "9b", 0.0136, 0.7048, 0.5966], ["Br", "9b", 0.0201, 0.3498, 0.7611]], "relaxed_in": "r²SCAN+rVV10", "starting_structure": "a calculated one from the Alexandria database"}, "values": {"sites": {"Na1": {"Vzz_1e21_V_per_m2": 0.142, "asymmetry": 0.0, "isotope": "23Na", "quadrupole_coupling_size_MHz": 0.356, "highest_NQR_line_MHz": 0.178}, "Na2": {"Vzz_1e21_V_per_m2": 0.082, "asymmetry": 0.0, "isotope": "23Na", "quadrupole_coupling_size_MHz": 0.206, "highest_NQR_line_MHz": 0.103}, "Ca": {"Vzz_1e21_V_per_m2": 0.157, "asymmetry": 0.0, "isotope": "43Ca", "quadrupole_coupling_size_MHz": 0.155, "highest_NQR_line_MHz": 0.033}, "Pb": {"Vzz_1e21_V_per_m2": 2.1, "asymmetry": 0.0}, "Br1": {"Vzz_1e21_V_per_m2": 11.5, "asymmetry": 0.4, "Vzz_axis": "towards a neighbouring Pb", "isotope": "79Br", "quadrupole_coupling_size_MHz": 86.2, "highest_NQR_line_MHz": 44.2}, "Br2": {"Vzz_1e21_V_per_m2": 10.6, "asymmetry": 0.56, "Vzz_axis": "at 31° to its shortest bond (to Ca)", "isotope": "79Br", "quadrupole_coupling_size_MHz": 79.3, "highest_NQR_line_MHz": 41.7}}}, "ground_state": {"method": "r²SCAN+rVV10", "program": "dft", "energy_above_hull_meV_per_atom": 23, "magnetic_order": "none"}, "notes_on_the_results": {"notes": ["By Löwdin's projections, Br1's p orbital along the axis of Vzz holds 1.76 electrons, and the two across it 1.90 each on average; Br2's p orbital along the axis of Vzz holds 1.77 electrons, and the two across it 1.90 each on average. These counts move charge from anions to cations, so they compare only between sites with like neighbours, and to about 0.03 electron. In our tests an imbalance of under 0.2 electron followed the gradient poorly."]}, "run_times": {"this_property": ["r²SCAN+rVV10 single point with electric field gradients (10 atoms, 5×5×5 k-mesh): 36 s on 4 vCPUs (Intel Xeon).", "r²SCAN+rVV10 single point (10 atoms, 5×5×5 k-mesh): 51 s on 4 vCPUs (Intel Xeon).", "Together these used 5.8 vCPU-minutes."]}}